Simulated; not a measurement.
{"subject": "Diffusion of one Mo adatom on Cu(111) with Pt in a quarter of its top layer", "series": ["Adatoms on Cu(111) with Pt in a quarter of its top layer, in which the adatom changes", "Mo adatoms on Cu(111), with a solute in a quarter of its top layer, in which the solute changes"], "substrate": "The cell has Cu₆₀Pt₄ and one adatom, in 10.07 × 10.07 Å at 60°, and is 21.7 Å high. It was cut from the fcc crystal (a = 3.561 Å in r²SCAN+rVV10), with close-packed rows along x, and its lowest 32 atoms are held. The added element's arrangement is a chosen model, p(2×2), and wasn't compared with others, such as mixed, clustered or misfitted ones. The clean slab was relaxed in each semilocal method, also from one random shake, which found nothing lower by over 0.02 eV. No other reconstruction was tried, whatever the real face does.", "method": {"r²SCAN+rVV10": "Plane-wave PAW in the DFT code, with a cutoff of 570 eV (the middle of a smooth one), 3 × 3 k-points centred on Γ, Gaussian smearing of 0.15 eV extrapolated to zero, and a dipole correction. Spin is collinear, with a free moment. Each site and saddle is converged to 0.03 eV/Å on DFT's own forces, and each saddle's DFT curvature along its path is negative or nearly zero, unless a doubt says otherwise. Forces had an SCF tolerance of 1e-6 eV an atom, which is looser than the default. Each energy had the default, and the program's search for lower electronic states.", "PBEsol": "Converged in the same way at its own lattice constant (+0.1%), with a cutoff of 420 eV. Its points began at r²SCAN+rVV10's, and it had no search of its own for other sites or paths.", "RPBE": "Converged in the same way at its own lattice constant (+3.2%), with a cutoff of 420 eV. Its points began at r²SCAN+rVV10's, and it had no search of its own for other sites or paths.", "search": "The learned potential PET-MAD-S v1.6.0 and then PET-OMat-S v1.0.0, corrected to this case's 26 r²SCAN+rVV10 points, proposed the structures. From 10 unlike places it found 2 sites and traced 3 paths between sites, and 6 exchanges with one surface atom, of which DFT followed the lowest if it came within about 0.6 eV of the hops. Every energy here is DFT's, but which sites a saddle joins, and the stability of each point in other directions, rest on that corrected potential. An exchange that DFT didn't follow can still end far below the adatom's lowest site.", "left_out": "The energies have no zero-point or thermal part, and no spin–orbit coupling. The cell is neutral, and the surface has no defects but those named."}, "known_errors": ["No measurement on a strained, capped, alloyed or partly covered metal was compared. Against 87 measured barriers on flat faces, mostly of metals, r²SCAN+rVV10's median error is 26% (0.08 eV), more often too high than too low, which misses our mark of 20%. Between cases that share an adatom or a substrate and differ by over 0.1 eV, it has the right order in 169 of 186 pairs, with a mean error of 47% of the mean difference. The measurements have errors too, and those of different laboratories sometimes differ severalfold. On the 67 that all three have, the median errors are 25% in r²SCAN+rVV10, 26% in PBEsol and 19% in RPBE.", "Against 26 measured adsorption energies of metal atoms, nearly all on metals, r²SCAN+rVV10's median error is 26% (0.53 eV; always guessing the measured median gives 15%), and it binds too strongly in 21. That misses our mark of 10%.", "A harder search from other starts, begun on another potential, was made for 24 random cases of this sort. It changed none of 31 barriers by over 0.03 eV, and 2 more had a value in only one of the searches. Rearranged structures are only met by chance, and it met one over 0.1 eV below the usual search's lowest in 1 of those cases. In one its lowest site was 1.6 eV (20%) higher.", "In 15 random cases on flat metals, two more layers with a finer k-mesh and more vacuum changed barriers by a mean of 0.01 eV (2% of their mean size) and at most 0.03 eV, and adsorption energies by a mean of 0.04 eV (1% or less of their mean size) and at most 0.14 eV. In 1 case the larger cell gave no barrier. In one more the two cells' lowest sites were unlike structures, 2.8 eV apart.", "In 11 random cases on flat metals, a wider cell changed barriers by a mean of 0.01 eV (3% of their mean size) and at most 0.07 eV, and adsorption energies by a mean of 0.04 eV (1% of their mean size) and at most 0.11 eV. In one more the two cells' lowest sites were unlike structures, 1.1 eV apart."], "meanings": "An adsorption energy is from the clean slab and the free atom, and is negative where the atom binds. A barrier for hopping is the highest saddle on the lowest route that was found from the adatom's lowest site to a copy of it, less that site's energy. A structure counts as rearranged, and not as a site, if an atom of the slab has left its place, or if the adatom lies over 2 Å below where it would touch the slab from above (by covalent radii).", "energies_eV": {"barrier for hopping, in the easiest direction": {"r²SCAN+rVV10": 0.173, "PBEsol": 0.222, "RPBE": 0.259}, "adsorption energy": {"r²SCAN+rVV10": -2.69, "PBEsol": -3.12, "RPBE": -2.211}}, "agreement_between_methods": ["The barrier for hopping spans 0.086 eV among these 3 methods, or 39% of their mean size.", "The adsorption energy spans 0.909 eV among these 3 methods, or 34% of their mean size.", "They agree on the sign of each energy that more than one of them gives."], "rates_per_second": {"about": "At 25, 100, 250 and 400 °C, for crossing one copy of that saddle from the site that its barrier counts from, by transition-state theory with no tunnelling or recrossing. Every method takes r²SCAN+rVV10's prefactors, which treat the adatom alone, on a held slab, as a quantum harmonic oscillator. The prefactors haven't been checked against measurements, and an error of 0.1 eV in a barrier changes a rate 49-fold at 25 °C and 5.6-fold at 400 °C.", "hopping, in the easiest direction": {"prefactor": "1.7e12, 1.7e12, 1.7e12, 1.7e12 (from vibrations of 1.6, 1.9 and 4.3 THz at the site, and 1.9 and 4.2 THz across the saddle)", "note": "The barrier is under 3 kT from 400 °C in r²SCAN+rVV10. The motion is then no longer by separate hops, and the rate is only a scale.", "r²SCAN+rVV10": "2.0e9, 7.8e9, 3.6e10, 8.6e10", "PBEsol": "3.0e8, 1.7e9, 1.2e10, 3.7e10", "RPBE": "7.1e7, 5.4e8, 5.4e9, 1.9e10", "fastest_over_slowest": "28, 15, 6.7, 4.4"}}, "routes_in_r²SCAN+rVV10": {"barrier for hopping, in the easiest direction": "Routes of this height span the whole plane. On the corrected potential one of them has 3 moves, of 1.5, 1.7 and 2.2 Å, and advances by (2.5, 4.4) Å."}, "sites_and_saddles_in_r²SCAN+rVV10": {"lowest site": {"place": "an fcc hollow (above no atom of the second layer)", "nearest_neighbours_A": "1 Pt at 2.59, 2 Cu at 2.60", "height_over_the_clean_slab's_outermost_atom_A": 2.1, "most_displaced_atom_of_the_slab": "Cu, by 0.08 Å", "adatom's_Bader_charge_e": 0.54, "adatom's_Hirshfeld_moment_muB": 4.09, "cell's_moment_muB": 4.53, "change_in_the_work_function_eV": -0.96, "atoms_around_the_adatom_A": "Mo 0.00 0.00 0.00; Pt 1.35 -0.77 -2.07; Cu -1.21 -0.80 -2.16; Cu 0.09 1.45 -2.16; Cu -2.42 1.40 -2.05; Cu 0.08 -2.95 -2.07; Cu 2.60 1.41 -2.07"}, "saddle of the hop": {"energy_over_the_lowest_site_eV": 0.173, "place": "0.4 Å from an hcp hollow (above an atom of the second layer)", "nearest_neighbours_A": "1 Cu at 2.47, 2 Cu at 2.66", "height_over_the_clean_slab's_outermost_atom_A": 1.99, "most_displaced_atom_of_the_slab": "Cu, by 0.24 Å", "adatom's_Bader_charge_e": 0.52, "adatom's_Hirshfeld_moment_muB": 4.22, "cell's_moment_muB": 4.88, "change_in_the_work_function_eV": -0.87, "adatom's_rough_share_of_the_motion_along_the_path": 0.86, "atoms_around_the_adatom_A": "Mo 0.00 0.00 0.00; Cu 0.96 0.56 -2.21; Cu -0.40 -1.69 -2.02; Cu -1.67 0.50 -2.02; Pt 2.12 -1.66 -1.95; Pt -0.38 2.66 -1.95; Pt -2.92 -1.68 -2.00; Cu 3.41 0.51 -1.98; Cu 2.14 2.70 -1.98; Cu -0.39 -0.22 -4.13"}, "other site 1": {"energy_over_the_lowest_site_eV": 0.015, "place": "an hcp hollow (above an atom of the second layer)", "nearest_neighbours_A": "1 Pt at 2.59, 1 Cu at 2.60, 1 Cu at 2.61", "height_over_the_clean_slab's_outermost_atom_A": 2.1, "most_displaced_atom_of_the_slab": "Cu, by 0.08 Å", "adatom's_Bader_charge_e": 0.54, "adatom's_Hirshfeld_moment_muB": 4.1, "cell's_moment_muB": 4.57, "change_in_the_work_function_eV": -0.96, "atoms_around_the_adatom_A": "Mo 0.00 0.00 0.00; Pt -0.02 -1.56 -2.07; Cu 1.27 0.65 -2.17; Cu -1.31 0.65 -2.16; Cu -0.02 2.79 -2.05; Cu 2.50 -1.54 -2.08; Cu -2.54 -1.55 -2.08"}}, "clean_surface": {"work_function_eV": {"r²SCAN+rVV10": 5.14, "PBEsol": 5.17, "RPBE": 4.83}, "top_layer's_d_band_centre_from_the_Fermi_level_eV": {"r²SCAN+rVV10": {"Cu": -2.5, "Pt": -2.68}}}, "free_atom": {"moment_muB": {"r²SCAN+rVV10": 6.0, "PBEsol": 6.0, "RPBE": 6.0}}, "run_times": ["r²SCAN+rVV10 relaxation of a bulk metal in the DFT code (1 atoms): 8 s on 8 vCPUs (AMD EPYC).", "r²SCAN+rVV10 relaxation of a clean slab (64 atoms): 454 s on 16 vCPUs (AMD EPYC).", "search for sites and paths on the learned potential PET-MAD-S v1.6.0 (65 atoms): 410 s on 8 vCPUs (Intel Xeon).", "r²SCAN+rVV10 single points that steer the search in the DFT code, 9 runs (65 atoms): 135 to 367 s each on 16 vCPUs (AMD EPYC, Intel Xeon, Intel Xeon 6975P-C).", "search for sites and paths on the learned potential PET-OMat-S v1.0.0, corrected to the DFT points so far, 3 runs (65 atoms): 117 to 214 s each on 8 vCPUs (AMD EPYC, Intel Xeon).", "r²SCAN+rVV10 points that settle a minimum, and its search for lower states, in the DFT code, 2 runs (65 atoms): 602 to 664 s each on 16 vCPUs (Intel Xeon, Intel Xeon 6975P-C).", "r²SCAN+rVV10 points that settle a saddle, and its search for lower states, in the DFT code, 2 runs (65 atoms): 783 to 1,157 s each on 16 vCPUs (Intel Xeon).", "r²SCAN+rVV10 single point of a clean slab, with the search for lower states, in the DFT code (64 atoms): 638 s on 16 vCPUs (Intel Xeon).", "r²SCAN+rVV10 states of a free atom in the DFT code (1 atoms): 34 s on 8 vCPUs (AMD EPYC).", "r²SCAN+rVV10 single points for the adatom's vibrations in the DFT code, 2 runs (65 atoms): 636 to 820 s each on 16 vCPUs (Intel Xeon, Intel Xeon 6975P-C).", "PBEsol relaxation of a bulk metal in the DFT code (1 atoms): 7 s on 8 vCPUs (AMD EPYC).", "PBEsol relaxation of a clean slab, 2 runs (64 atoms): 19 to 173 s each on 16 vCPUs (AMD EPYC, Intel Xeon).", "PBEsol single point of a clean slab, with the search for lower states, in the DFT code (64 atoms): 153 s on 16 vCPUs (AMD EPYC).", "PBEsol states of a free atom in the DFT code (1 atoms): 10 s on 8 vCPUs (AMD EPYC).", "PBEsol points that settle a minimum, and its search for lower states, in the DFT code, 2 runs (65 atoms): 378 to 396 s each on 16 vCPUs (AMD EPYC 9755, Intel Xeon).", "PBEsol points that settle a saddle, and its search for lower states, in the DFT code, 2 runs (65 atoms): 506 to 716 s each on 16 vCPUs (AMD EPYC 9755, Intel Xeon).", "RPBE relaxation of a bulk metal in the DFT code (1 atoms): 6 s on 8 vCPUs (AMD EPYC).", "RPBE relaxation of a clean slab, 2 runs (64 atoms): 16 to 465 s each on 16 vCPUs (AMD EPYC, Intel Xeon).", "RPBE single point of a clean slab, with the search for lower states, in the DFT code (64 atoms): 203 s on 16 vCPUs (Intel Xeon).", "RPBE states of a free atom in the DFT code (1 atoms): 9 s on 8 vCPUs (AMD EPYC).", "RPBE points that settle a minimum, and its search for lower states, in the DFT code, 2 runs (65 atoms): 277 to 351 s each on 16 vCPUs (AMD EPYC).", "RPBE points that settle a saddle, and its search for lower states, in the DFT code, 2 runs (65 atoms): 295 to 317 s each on 16 vCPUs (AMD EPYC, Intel Xeon 6975P-C)."]}